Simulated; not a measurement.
{"material": "ErSb on InGaP₂(110)", "family": "semiconductors under one contact", "design": {"semiconductor": "InGaP2", "face": "(110)", "contact": "ErSb"}, "name": "ErSb on InGaP₂(110)", "semiconductor": "InGaP2", "semiconductor_face": "(110)", "contact": "ErSb", "contact_structure": "rock salt", "contact_space_group": "Fm-3m", "spin": "none, so any magnetic order is left out", "terminating_element": null, "segregated_element": null, "method": "Periodic cells of alternating semiconductor and contact, each with two interfaces and its own orientation of the contact, which takes the strain. The learned potential PET-MAD chose each cell's endings and arrangement. Our DFT code then relaxed all but the semiconductor's middle in r²SCAN (PAW, 480 eV). A barrier joins r²SCAN's Fermi level to the bulk's HSE06 band edges through the electrostatic potential in that middle, with spin–orbit coupling in the valence edge. It and the interface energy are means of the cell's two interfaces. The interface energy is against the bulk semiconductor and the strained contact, whose strain energy is the learned potential's, at the chemical potentials given, which are in the middle of any range that is left free, and against the pure element for any added atoms. That with no reservoir has each cell at the potentials that favour it least, of those that the two crystals allow with the difference between the two mixed elements held as given. A relaxation has settled once its forces are under 0.12 eV/Å and the next step promises under 0.03 eV, or once they are under 0.35 eV/Å and two steps have gained under 0.03 eV.", "check_against_measurements": {"summary": "The calculated electron barriers were compared with 84 published values, for cleanly laid metals and a few silicides on 16 semiconductors, and their difference between two semiconductors under one contact was 0.42 eV off (root mean square), or 0.38 eV without two partly finished cases. Diamond, SiC, GaN and ZnO were then set aside, as their barriers had been 0.6 to 1.2 eV off in separate checks of changing the contact, and on the other eleven it was 0.30 eV off, against 0.58 eV for predicting none, with barriers that were 0.16 eV too low on average, and nearly 0.4 eV on ZnS, ZnTe and CdTe. The difference between two contacts on one III–V crystal was worse than predicting none, and so was that between two nitrides or other such compounds on Si or Ge. On Ge, counting a later comparison, six of the seven contacts that were calculated under 0.35 eV measure 0.49 to 0.60. The ordered alloys, InAs, GaSb, AlSb, AlP, BP, BAs, BeTe, CdSe, the polar faces of CdS, compound contacts on any of these but Si and Ge, hole barriers, interface energies and the effect of changing the face are unchecked.", "properties": {"electron barrier": {"bar": "missed, with an error in a change of 0.42 eV, against a bar of 0.40 and 1.50 for predicting no change, once two partly finished cases are counted", "least_change_taken_as_resolved": "0.45 eV"}}, "failed": {"a barrier's change between two contacts on one III–V crystal": "an error in a change of 0.22 eV, against a bar of 0.40 and 0.17 for predicting no change", "a barrier's change between two nitrides or other such compounds on Si or Ge": "an error in a change of 0.36 eV, against a bar of 0.40 and 0.26 for predicting no change"}}, "known_limit": "Where our DFT code holds a lanthanide's 4f shell in the core, it uses pslibrary's PAW files with an added f projector. That projector was set by agreement with VASP, so a repeat in VASP isn't wholly independent.", "notes": ["with one cell, the barrier is that of the arrangement found, and another search could give a different one", "the 4f electrons of Er are held in the core, as for a trivalent atom", "every interface is clean and at 0 K; the search lets the outer 3 to 4 Å of each crystal mix, which for a reactive metal can take up most or all of the contact, as that may be only 11 Å thick", "the search is short and can miss the lowest arrangement, and the barriers have no image lowering or band bending", "the k-mesh is shifted to leave out the zone's centre, so states at a band's very edge aren't sampled; a negative barrier means that the Fermi level lies in the band, and its size is rough", "VASP supplied the band edges' small steps from the k-mesh to the true extrema, and the spin–orbit shift", "the learned potential was given Y in place of Er", "the two mixed elements' chemical potentials differ as the energies of formation of InP and GaP do, or as nearly as the contact allows", "InGaP₂ is an ordered crystal, which stands for the alloy with equal parts"], "caution": "Some of these results are doubtful; see the notes after them.", "electron_barrier_eV": 0.8, "hole_barrier_eV": 0.93, "hse06_band_gap_eV": 1.73, "interface_energy_J_per_m2": 0.34, "interface_energy_with_no_reservoir_J_per_m2": 1.2, "values_are": "means over the cells", "cells_without_a_result": 0, "barrier_standard_error_eV": 0.39, "barrier_standard_error_is": "from the difference between a cell's two interfaces", "chemical_potentials_against_the_elements_eV": {"In": -0.35, "Ga": -0.64, "P": -0.35, "Er": -1.34, "Sb": -1.34}, "cells": [{"contact_face": "(111)", "contact_strains_percent": [6.5, 5.4], "area_angstrom2": 91.5, "formula": "Er26Ga24In22P51Sb20", "electron_barrier_eV": 0.8, "hole_barrier_eV": 0.93, "interface_energy_J_per_m2": 0.34, "rough_electron_barriers_at_the_semiconductors_upper_and_lower_faces_from_the_field_in_its_middle_eV": [0.42, 1.19], "k_mesh": [4, 2, 1], "largest_force_eV_per_angstrom": 0.05, "relaxation_settled": true, "thickest_mixed_layer_angstrom": 1.4, "contact_atoms": 46, "contact_atoms_over_3.6_angstrom_from_the_semiconductors": 30, "structure_from_the_learned_potential": {"lattice_angstrom": [[-8.004, 0.0, 0.0], [-4.002, -11.427, 0.0], [1.678, 3.521, 39.702]], "species": ["Sb", "Sb", "Sb", "Sb", "Sb", "Er", "Er", "Er", "Er", "Er", "P", "P", "In", "P", "P", "P", "P", "P", "P", "Ga", "Ga", "Ga", "Ga", "In", "In", "In", "In", "P", "P", "P", "P", "Ga", "P", "Ga", "P", "Ga", "P", "Ga", "P", "P", "In", "P", "In", "P", "In", "P", "In", "Ga", "P", "Ga", "P", "Ga", "P", "Ga", "P", "P", "In", "P", "In", "P", "In", "P", "In", "Ga", "P", "Ga", "P", "Ga", "P", "Ga", "P", "P", "In", "P", "In", "P", "In", "P", "In", "Ga", "P", "Ga", "P", "Ga", "P", "Ga", "P", "P", "P", "P", "In", "In", "In", "In", "P", "Ga", "Ga", "Ga", "P", "Ga", "P", "P", "P", "Er", "In", "P", "P", "P", "Er", "Er", "Er", "Er", "Er", "Sb", "Sb", "Sb", "Sb", "Sb", "Er", "Er", "Er", "Er", "Er", "Sb", "Sb", "Sb", "Sb", "Sb", "Er", "Er", "Er", "Er", "Er", "Sb", "Sb", "Sb", "Sb", "Sb", "Er", "Er", "Er", "Er", "Er"], "cartesian_positions_angstrom": [[-4.914, -7.335, -15.026], [-8.842, -9.438, -14.83], [-8.809, -4.808, -14.769], [-0.906, -0.217, -14.67], [-4.934, -2.915, -14.602], [-10.068, -7.095, -13.294], [-2.037, -2.655, -12.831], [-6.185, -5.603, -12.872], [-6.279, -9.249, -12.666], [-10.288, -11.023, -12.626], [-3.871, -0.818, -11.914], [-4.286, -7.359, -11.836], [-5.653, -2.587, -11.739], [-7.94, -7.347, -11.722], [-7.93, -1.49, -11.594], [-2.048, -4.382, -10.352], [-10.028, -10.055, -10.061], [-5.925, -4.511, -10.09], [-5.938, -10.095, -10.032], [-3.906, -5.89, -10.02], [-8.115, -5.756, -10.012], [-3.971, 0.127, -9.774], [-7.984, 0.002, -9.74], [-2.032, -2.982, -8.161], [-5.982, -8.557, -8.059], [-9.995, -8.553, -8.037], [-6.004, -2.881, -8.029], [-7.988, -6.991, -7.981], [-3.986, -7.017, -7.944], [-3.989, -1.36, -7.947], [-8.041, -1.409, -7.885], [-8.004, -5.714, -6.003], [-10.005, -10.119, -6.003], [-4.002, -5.714, -6.003], [-6.003, -10.119, -6.003], [-4.002, 0.0, -6.003], [-6.003, -4.406, -6.003], [0.0, 0.0, -6.003], [-2.001, -4.406, -6.003], [-8.004, -7.021, -4.002], [-10.005, -8.57, -4.002], [-4.002, -7.021, -4.002], [-6.003, -8.57, -4.002], [-4.002, -1.308, -4.002], [-6.003, -2.857, -4.002], [-8.004, -1.308, -4.002], [-2.001, -2.857, -4.002], [-8.004, -5.714, -2.001], [-10.005, -10.119, -2.001], [-4.002, -5.714, -2.001], [-6.003, -10.119, -2.001], [-4.002, 0.0, -2.001], [-6.003, -4.406, -2.001], [0.0, 0.0, -2.001], [-2.001, -4.406, -2.001], [-8.004, -7.021, 0.0], [-10.005, -8.57, 0.0], [-4.002, -7.021, 0.0], [-6.003, -8.57, 0.0], [-4.002, -1.308, 0.0], [-6.003, -2.857, 0.0], [-8.004, -1.308, 0.0], [-2.001, -2.857, 0.0], [-8.004, -5.714, 2.001], [-10.005, -10.119, 2.001], [-4.002, -5.714, 2.001], [-6.003, -10.119, 2.001], [-4.002, 0.0, 2.001], [-6.003, -4.406, 2.001], [0.0, 0.0, 2.001], [-2.001, -4.406, 2.001], [-8.004, -7.021, 4.002], [-10.005, -8.57, 4.002], [-4.002, -7.021, 4.002], [-6.003, -8.57, 4.002], [-4.002, -1.308, 4.002], [-6.003, -2.857, 4.002], [-8.004, -1.308, 4.002], [-2.001, -2.857, 4.002], [-8.004, -5.714, 6.003], [-10.005, -10.119, 6.003], [-4.002, -5.714, 6.003], [-6.003, -10.119, 6.003], [-4.002, 0.0, 6.003], [-6.003, -4.406, 6.003], [0.0, 0.0, 6.003], [-2.001, -4.406, 6.003], [-8.101, -1.354, 7.876], [-3.99, -1.378, 7.928], [-7.977, -6.997, 7.966], [-9.897, -8.592, 7.967], [-6.073, -2.851, 8.019], [-6.026, -8.634, 8.097], [-2.022, -2.968, 8.097], [-3.995, -6.981, 8.155], [-8.108, -0.059, 9.79], [-3.985, -0.135, 9.901], [-8.228, -5.784, 9.996], [-10.035, -10.339, 9.959], [-4.146, -5.275, 9.995], [-6.332, -4.262, 10.163], [-5.964, -10.064, 10.346], [-2.04, -4.167, 10.388], [-3.53, -8.302, 10.676], [-7.274, -1.961, 11.443], [-8.742, -7.704, 11.414], [-4.616, -1.43, 11.779], [-4.495, -6.323, 12.082], [-2.156, -1.539, 12.862], [-6.452, -8.121, 12.839], [-9.555, -10.472, 12.933], [-9.902, -5.878, 13.01], [-5.526, -3.947, 13.004], [-7.206, -1.411, 14.496], [-3.237, -8.387, 14.506], [-7.102, -10.55, 14.652], [-7.25, -5.896, 14.744], [-3.108, -3.65, 14.802], [-8.607, -8.269, 16.384], [-4.505, -6.098, 16.375], [-8.45, -3.616, 16.41], [-4.565, -1.373, 16.406], [-4.452, -10.556, 16.326], [-9.876, -5.984, 18.083], [-5.822, -3.695, 18.069], [-1.868, -1.383, 18.076], [-9.86, -10.546, 18.106], [-5.875, -8.301, 18.052], [-7.151, -10.557, 19.834], [-3.224, -8.264, 19.84], [-7.177, -6.004, 19.798], [-3.204, -3.705, 19.822], [-7.207, -1.392, 19.816], [-8.487, -8.291, 21.524], [-4.572, -6.02, 21.514], [-8.532, -3.706, 21.458], [-4.547, -1.349, 21.504], [-4.531, -10.54, 21.579], [-1.873, -1.465, 23.252], [-9.852, -10.43, 23.338], [-5.849, -8.318, 23.399], [-9.853, -6.058, 23.228], [-5.876, -3.64, 23.136]]}, "structure_relaxed_in_r2scan": {"lattice_angstrom": [[-8.004, 0.0, 0.0], [-4.002, -11.427, 0.0], [1.634, 3.56, 39.413]], "species": ["Sb", "Sb", "Sb", "Sb", "Sb", "Er", "Er", "Er", "Er", "Er", "P", "P", "In", "P", "P", "P", "P", "P", "P", "Ga", "Ga", "Ga", "Ga", "In", "In", "In", "In", "P", "P", "P", "P", "Ga", "P", "Ga", "P", "Ga", "P", "Ga", "P", "P", "In", "P", "In", "P", "In", "P", "In", "Ga", "P", "Ga", "P", "Ga", "P", "Ga", "P", "P", "In", "P", "In", "P", "In", "P", "In", "Ga", "P", "Ga", "P", "Ga", "P", "Ga", "P", "P", "In", "P", "In", "P", "In", "P", "In", "Ga", "P", "Ga", "P", "Ga", "P", "Ga", "P", "P", "P", "P", "In", "In", "In", "In", "P", "Ga", "Ga", "Ga", "P", "Ga", "P", "P", "P", "Er", "In", "P", "P", "P", "Er", "Er", "Er", "Er", "Er", "Sb", "Sb", "Sb", "Sb", "Sb", "Er", "Er", "Er", "Er", "Er", "Sb", "Sb", "Sb", "Sb", "Sb", "Er", "Er", "Er", "Er", "Er", "Sb", "Sb", "Sb", "Sb", "Sb", "Er", "Er", "Er", "Er", "Er"], "cartesian_positions_angstrom": [[-4.854, -7.328, -14.95], [-8.794, -9.454, -14.749], [-8.767, -4.838, -14.671], [-0.859, -0.243, -14.593], [-4.887, -2.966, -14.568], [-10.05, -7.13, -13.294], [-2.078, -2.693, -12.754], [-6.213, -5.636, -12.794], [-6.246, -9.23, -12.653], [-10.221, -10.998, -12.544], [-3.884, -0.858, -11.877], [-4.278, -7.373, -11.859], [-5.708, -2.598, -11.795], [-7.957, -7.379, -11.712], [-7.962, -1.43, -11.666], [-2.058, -4.384, -10.346], [-10.041, -10.055, -10.027], [-5.963, -4.494, -10.104], [-5.951, -10.086, -10.032], [-3.937, -5.868, -10.042], [-8.119, -5.768, -10.024], [-3.977, 0.131, -9.773], [-8.0, 0.003, -9.763], [-2.038, -2.986, -8.157], [-5.986, -8.555, -8.056], [-10.006, -8.541, -8.023], [-6.005, -2.872, -8.025], [-7.994, -6.992, -7.984], [-3.998, -7.006, -7.958], [-3.988, -1.361, -7.948], [-8.05, -1.412, -7.904], [-8.004, -5.714, -6.003], [-10.005, -10.119, -6.003], [-4.002, -5.714, -6.003], [-6.003, -10.119, -6.003], [-4.002, 0.0, -6.003], [-6.003, -4.406, -6.003], [0.0, 0.0, -6.003], [-2.001, -4.406, -6.003], [-8.004, -7.021, -4.002], [-10.005, -8.57, -4.002], [-4.002, -7.021, -4.002], [-6.003, -8.57, -4.002], [-4.002, -1.308, -4.002], [-6.003, -2.857, -4.002], [-8.004, -1.308, -4.002], [-2.001, -2.857, -4.002], [-8.004, -5.714, -2.001], [-10.005, -10.119, -2.001], [-4.002, -5.714, -2.001], [-6.003, -10.119, -2.001], [-4.002, 0.0, -2.001], [-6.003, -4.406, -2.001], [0.0, 0.0, -2.001], [-2.001, -4.406, -2.001], [-8.004, -7.021, 0.0], [-10.005, -8.57, 0.0], [-4.002, -7.021, 0.0], [-6.003, -8.57, 0.0], [-4.002, -1.308, 0.0], [-6.003, -2.857, 0.0], [-8.004, -1.308, 0.0], [-2.001, -2.857, 0.0], [-8.004, -5.714, 2.001], [-10.005, -10.119, 2.001], [-4.002, -5.714, 2.001], [-6.003, -10.119, 2.001], [-4.002, 0.0, 2.001], [-6.003, -4.406, 2.001], [0.0, 0.0, 2.001], [-2.001, -4.406, 2.001], [-8.004, -7.021, 4.002], [-10.005, -8.57, 4.002], [-4.002, -7.021, 4.002], [-6.003, -8.57, 4.002], [-4.002, -1.308, 4.002], [-6.003, -2.857, 4.002], [-8.004, -1.308, 4.002], [-2.001, -2.857, 4.002], [-8.004, -5.714, 6.003], [-10.005, -10.119, 6.003], [-4.002, -5.714, 6.003], [-6.003, -10.119, 6.003], [-4.002, 0.0, 6.003], [-6.003, -4.406, 6.003], [0.0, 0.0, 6.003], [-2.001, -4.406, 6.003], [-8.093, -1.311, 7.916], [-3.998, -1.354, 7.96], [-7.968, -7.0, 7.962], [-9.889, -8.607, 7.989], [-6.085, -2.841, 8.038], [-6.016, -8.643, 8.118], [-2.011, -2.936, 8.095], [-3.967, -7.038, 8.137], [-8.094, -0.09, 9.937], [-3.989, -0.135, 9.975], [-8.211, -5.759, 9.981], [-10.027, -10.309, 10.002], [-4.132, -5.329, 9.955], [-6.263, -4.297, 10.136], [-5.956, -10.015, 10.354], [-2.042, -4.182, 10.345], [-3.489, -8.262, 10.735], [-7.394, -2.097, 11.536], [-8.746, -7.633, 11.422], [-4.62, -1.451, 11.831], [-4.478, -6.302, 12.095], [-2.151, -1.539, 12.903], [-6.484, -8.095, 12.776], [-9.619, -10.568, 12.951], [-9.91, -5.856, 13.034], [-5.552, -3.92, 12.969], [-7.195, -1.362, 14.6], [-3.195, -8.37, 14.482], [-7.12, -10.524, 14.602], [-7.242, -5.886, 14.71], [-3.119, -3.643, 14.784], [-8.561, -8.262, 16.348], [-4.522, -6.045, 16.354], [-8.468, -3.625, 16.39], [-4.566, -1.376, 16.388], [-4.488, -10.533, 16.28], [-9.87, -5.984, 18.012], [-5.832, -3.684, 18.018], [-1.866, -1.364, 18.021], [-9.86, -10.517, 18.035], [-5.86, -8.273, 17.995], [-7.179, -10.538, 19.732], [-3.202, -8.256, 19.75], [-7.176, -5.999, 19.726], [-3.201, -3.684, 19.746], [-7.202, -1.364, 19.724], [-8.491, -8.278, 21.402], [-4.559, -6.003, 21.406], [-8.53, -3.694, 21.33], [-4.542, -1.344, 21.382], [-4.538, -10.514, 21.442], [-1.839, -1.422, 23.058], [-9.867, -10.434, 23.17], [-5.868, -8.295, 23.241], [-9.841, -6.048, 23.069], [-5.892, -3.628, 22.982]]}}], "notes_on_the_results": {"notes": ["in cell 1 the two interfaces together are rich in the semiconductor's anions, as the search could choose among a face's endings and add atoms; a real contact with fewer to draw on could have another barrier", "the search could add or remove atoms at the chemical potentials given, as if from a reservoir, and the interface energy includes what that gained; had the two crystals been their only source, with pure elements left over or the alloy's proportions shifted, the same cells would give 1.20 J/m², or less if those elements reacted in turn"]}, "run_times": ["structure search with the learned potential PET-MAD, 3 runs (119 to 194 atoms): 545 to 677 s each on 16 vCPUs (AMD EPYC).", "r²SCAN relaxation in our DFT code (143 atoms): 245 s on 16 vCPUs (AMD EPYC).", "r²SCAN single point in our DFT code (143 atoms): 467 s on 16 vCPUs (AMD EPYC)."]}